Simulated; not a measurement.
{"formula": "Na3Tb2ScTe6", "space_group": "C2/m", "property": "orbital make-up of the electronic states", "method": {"name": "r²SCAN+rVV10, with Löwdin's projections of the states", "program": "our DFT code", "known_error": "In our tests on 61 crystals, our DFT code and VASP agreed within 0.05 eV on a centre and 1 point on a share nine times in ten, but another choice of orbitals often changes a share by 10 to 60% of itself, and typically moves a centre by 0.1 eV, or by 0.3 for an early metal's d and 0.7 for a metal's p."}, "notes": ["Our DFT code projects the states on free atoms' orbitals, made orthogonal by Löwdin's method, and our own script averages over energy, so counts and shares are approximate.", "A shell's centre is the mean energy of the middle 80% of its filled states, over all its element's atoms, and its marks are the means around their 10% and 90% points. Its count includes its share of the bonds, so a formally empty shell has one too.", "Energies are from the valence-band top, and states are counted down to −17 eV. A shell may have gaps between its marks, so its centre is a mean and needn't be a level. Weight in a distant band can pull a mark far out, and the centre too.", "The shares of the highest filled and the lowest empty state are means over any states that are degenerate with them. Those within 0.3 eV can differ, since a flatter band nearby can outweigh that state.", "The rest of the states lies in shells that aren't named, such as most elements' outer s, or in no orbital, as between the atoms. Most metals' empty p shells aren't projected on, so their neighbours' counts and shares take in part of that weight.", "The d shells of Tb and Sc are wide enough to take in part of the neighbours' states, so their weight in the filled states can be too high.", "These states are calculated without spin–orbit coupling, which would split Te 5p.", "The remaining notes are on the crystal's structure and ground state.", "Tb is calculated as trivalent, with its 4f electrons held in the core, so their moment and levels are left out. Its PAW file is pslibrary's, regenerated with an added f projector that was set by agreement with VASP.", "The gap in r²SCAN+rVV10 is typically 20 to 30% too narrow, by our tests.", "With spin–orbit coupling a gap in r²SCAN+rVV10 is usually too narrow, so it needn't be nearer the real one than the gap without.", "The ground state's values with spin–orbit coupling are our DFT code's without it, plus the changes that VASP finds in r²SCAN, since our DFT code can't add it with our PAW files that hold 4f electrons in the core."], "caution": "The crystal's structure or ground state is in some doubt; see the notes after the results.", "values": {"filled_shells": {"Tb 5d": {"electrons_per_atom": 1.9, "centre_eV": null, "lower_mark_eV": null, "upper_mark_eV": -1.3}, "Sc 3d": {"electrons_per_atom": 1.6, "centre_eV": -2.04, "lower_mark_eV": null, "upper_mark_eV": -1.2}, "Te 5s": {"electrons_per_atom": 1.7, "centre_eV": -10.41, "lower_mark_eV": -10.8, "upper_mark_eV": -9.7}, "Te 5p": {"electrons_per_atom": 4.8, "centre_eV": -1.98, "lower_mark_eV": -3.3, "upper_mark_eV": -0.8}}, "shares_within_0.3_eV_of_the_valence_band_top_percent": {"Te 5p": 95, "Tb 5d": 2, "Sc 3d": 1, "the rest": 1}, "shares_within_0.3_eV_of_the_conduction_band_bottom_percent": {"Sc 3d": 43, "Tb 5d": 40, "Te 5p": 7, "the rest": 9}, "shares_of_the_highest_filled_state_percent": {"Te 5p": 99, "the rest": 1}, "shares_of_the_lowest_empty_state_percent": {"Tb 5d": 45, "Sc 3d": 39, "Te 5p": 6, "the rest": 10}}, "structure": {"cell": {"a": 7.521, "b": 13.028, "c": 7.829, "beta": 108.71}, "sites": [["Na", "2a", 0, 0, 0], ["Na", "4g", 0, 0.3292, 0], ["Tb", "4h", 0, 0.1661, 0.5], ["Sc", "2d", 0, 0.5, 0.5], ["Te", "4i", 0.2563, 0, 0.732], ["Te", "8j", 0.238, 0.3391, 0.7318]], "relaxed_in": "r²SCAN+rVV10", "starting_structure": "a calculated one from the Alexandria database"}, "ground_state": {"method": "r²SCAN+rVV10", "program": "our DFT code", "energy_above_hull_meV_per_atom": 6, "magnetic_order_without_4f_moments": "none"}, "notes_on_the_results": {"notes": ["Part of Tb 5d lies far down, among the s bands, which pull its lower mark down to −9.0 eV, and can pull its centre too, which comes out at −2.73 eV, so neither is given as a value.", "Part of Sc 3d lies far down, among the s bands, which pull its lower mark down to −6.2 eV, so that isn't given as a value.", "The remaining notes are on the crystal's structure and ground state.", "The ground state's band edges weren't searched for again with spin–orbit coupling, so its gap with that may be too wide."]}, "run_times": {"this_property": ["Our DFT code, r²SCAN+rVV10 single point with density of states (12 atoms, 4×4×4 k-mesh, 648-point k-mesh for the density of states): 52 s on 16 vCPUs (Intel Xeon)."]}}